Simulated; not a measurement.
{"formula": "MgBe2As2", "space_group": "P-3m1", "property": "infrared spectrum", "method": {"name": "r²SCAN, from the harmonic vibrations at Γ and the Born charges", "program": "dft", "known_error": "In our tests of r²SCAN on 200 measured infrared and Raman lines of 41 crystals, half of the frequencies were within 1.6% and nine in ten within 7%, soft ones worst, but no intensity was compared with a measurement."}, "notes": ["By symmetry, the optical modes are 2A1g + 2Eg, seen in Raman spectra alone; and 2A2u + 2Eu, seen in infrared spectra alone.", "Only a few kinds of bond are examined in naming a mode's motion, so it may also stretch others.", "The lines are at their harmonic, transverse frequencies. Stability away from Γ wasn't calculated. Intensities are areas, averaged over directions and for a mole of the formula as it's written. A relative one has the largest as 100, and is null where symmetry forbids the line. Brackets give the direction of the field that is absorbed. Only the main shares of the kinetic energy are given."], "values": {"infrared_active_lines": 4, "strongest_line_cm-1": 433, "its_intensity_km_per_mol": 1263, "total_intensity_km_per_mol": 2827, "highest_polar_longitudinal_frequency_cm-1": 506, "lines": [{"frequency_cm-1": 104, "symmetry": "Eg", "relative_intensity": null, "raman_active": true, "kinetic_energy": "As 92%"}, {"frequency_cm-1": 176, "symmetry": "Eu (⊥ c)", "relative_intensity": 44, "raman_active": false, "kinetic_energy": "Mg 87%"}, {"frequency_cm-1": 210, "symmetry": "A1g", "relative_intensity": null, "raman_active": true, "kinetic_energy": "As 97%"}, {"frequency_cm-1": 235, "symmetry": "A2u (∥ c)", "relative_intensity": 63, "raman_active": false, "kinetic_energy": "Mg 80%, As 18%"}, {"frequency_cm-1": 383, "symmetry": "A1g", "relative_intensity": null, "raman_active": true, "kinetic_energy": "Be 97%", "motion": "stretches Be–As"}, {"frequency_cm-1": 433, "symmetry": "Eu (⊥ c)", "relative_intensity": 100, "raman_active": false, "kinetic_energy": "Be 89%", "motion": "stretches Be–As"}, {"frequency_cm-1": 448, "symmetry": "Eg", "relative_intensity": null, "raman_active": true, "kinetic_energy": "Be 92%", "motion": "stretches Be–As"}, {"frequency_cm-1": 486, "symmetry": "A2u (∥ c)", "relative_intensity": 17, "raman_active": false, "kinetic_energy": "Be 88%", "motion": "stretches Be–As"}]}, "structure": {"cell": {"a": 3.779, "c": 6.416}, "sites": [["Mg", "1a", 0, 0, 0], ["Be", "2d", "1/3", "2/3", 0.375], ["As", "2d", "1/3", "2/3", 0.7362]], "relaxed_in": "r²SCAN", "starting_structure": "a calculated one from the Materials Project"}, "ground_state": {"method": "r²SCAN", "program": "dft", "energy_above_hull_meV_per_atom": 0, "magnetic_order": "none"}, "notes_on_the_results": {"notes": ["The Born charges, as means over directions and each element's atoms, are 2.73 for Mg, 1.41 for Be and −2.78 for As.", "The remaining notes are on the crystal's structure and ground state.", "At its size, the gap in r²SCAN is typically 20 to 40% too narrow, by our tests, and can be under half the real one."]}, "run_times": {"this_property": ["r²SCAN DFPT Γ-point phonons, permittivity and Born charges with their ground state (5 atoms, 240 k-points, 648-point k-mesh for the density and further k-points of its own for the field's response): 16 s on 16 vCPUs (AMD EPYC)."]}}